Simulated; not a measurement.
{"formula": "Y2Fe3Al14", "space_group": "P6_3/mmc", "property": "Bader charges", "method": {"name": "r²SCAN, with Bader's analysis of an all-electron density by linearised augmented plane waves (LAPW), on the structure that was relaxed by PAW", "program": "The DFT code, after a first analysis in the DFT code", "known_error": "LAPW is used since a transition metal here has several Al neighbours, and the boundary between them is sensitive to the density near Al. We give no figure for LAPW's own error, and these values are for one functional, one volume and one k-mesh, and for its default basis. The DFT code warns that the density near some atoms is so flat that even a small error or strain could create a maximum there, and change an atom's charge by over 1 e."}, "notes": ["Sites are numbered by element in the order of the structure's list, and are given only where an element's atoms differ by 0.05 e or more.", "A Bader charge is not an oxidation state: in a salt it's usually smaller, and in an alloy it also counts how the atoms share the space.", "Our own script averages the atoms' charges, and gives any maximum of the density on a bond between two like atoms of a non-metal or metalloid to those atoms.", "Electrons between the atoms, as in an electride, count as an atom's unless the density has a maximum there.", "The remaining notes are on the crystal's structure and ground state.", "r²SCAN puts the magnetic metals Cr, Fe and Co too low in energy beside many of their compounds, so one that has been made can seem unstable, most of all where that element is among its competing phases."], "caution": "The crystal's structure or ground state is in some doubt; see the notes after the results.", "structure": {"cell": {"a": 8.87, "c": 8.727}, "sites": [["Y", "2b", 0, 0, 0.25], ["Y", "2c", "1/3", "2/3", 0.25], ["Fe", "6g", 0.5, 0, 0], ["Al", "4f", "1/3", "2/3", 0.5927], ["Al", "12j", 0.3727, 0.0326, 0.25], ["Al", "12k", 0.1734, 0.3468, 0.0209]], "relaxed_in": "r²SCAN", "starting_structure": "a calculated one from the Alexandria database"}, "values": {"mean_charges_e": {"Y": 1.55, "Fe": -4.76, "Al": 0.8}, "charges_of_unlike_sites_e": {"Al1": 0.82, "Al2": 0.69, "Al3": 0.9}, "mean_basin_volumes_Å3": {"Y": 15.8, "Fe": 31.7, "Al": 12.2}}, "ground_state": {"method": "r²SCAN", "program": "dft", "energy_above_hull_meV_per_atom": 7, "magnetic_order": "ferromagnetic", "kind_of_order_is_decided_in_this_method": false}, "notes_on_the_results": {"notes": ["No other run in this record confirms LAPW's figures.", "The LAPW run was spin-polarised, and its cell of 38 atoms ended with an absolute magnetisation of 4.88 μB, for the first analysis's 4.49.", "The remaining notes are on the crystal's structure and ground state.", "The magnetic order is undecided, since the lowest states are too close to rank with confidence. DFT often gives a metal weak moments that the real one lacks, so this one's may not be real."]}, "run_times": {"this_property": ["r²SCAN single point with Bader charges (38 atoms, 144 k-points, spin-polarised): 3.0 min on 16 vCPUs (AMD EPYC).", "r²SCAN all-electron LAPW single point with Bader charges (38 atoms, 144 k-points, spin-polarised): 7.7 min on 16 vCPUs (Intel Xeon).", "Together these used 2.9 vCPU-hours."]}}